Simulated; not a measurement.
{"formula": "FeSi4As4", "space_group": "P1", "property": "point defect", "of": {"defect": "P on As's site", "site": ["As", "1a", 0.7621, 0.6573, 0.5694]}, "method": {"name": "r²SCAN supercell at one k-point, searched from several starting structures in PBEsol, corrected for its size, and set against HSE06's band edges", "program": "VASP 6.6.1, with our DFT code for the band edges and the permittivity, and pydefect 0.10.1 for the correction"}, "notes": ["An electron that might trap itself beside it wasn't sought. Only the nearest neighbours are listed, so longer bonds may be left out. HSE06 may make the gap of a non-magnetic compound of Fe far too wide, as it does pyrite's by over 1 eV, so levels may lie nearer one edge or both than is given. The edges' error also passes into the formation energies of charged states, and of those with a shallow or localised carrier.", "The remaining notes are on the crystal's structure and ground state.", "r²SCAN puts the magnetic metals Cr, Fe and Co too low in energy beside many of their compounds, so one that has been made can seem unstable, most of all where that element is among its competing phases.", "The gap in r²SCAN is typically 20 to 30% too narrow, by our tests."], "caution": "Some of these results are doubtful; see the notes after them.", "values": {"host_band_gap_eV": 1.75, "stable_charges": [0], "transition_levels": [], "formation_energy_with_fermi_level_at_valence_band_top_eV": {"0": -0.1}, "formation_energy_with_fermi_level_in_mid_gap_eV": -0.1, "growth_for_these_energies": {"favours_the_defect": "most", "chemical_potentials_from_elements_at_0_K_eV": {"P": -0.38, "As": -0.09}, "in_equilibrium_with": ["the phases into which the crystal would decompose, in its place", "solid SiAs₂ from the Materials Project", "solid FeSi₂ from the Materials Project", "solid SiAs (structure by analogy)", "solid FeP₂ from the Materials Project"]}}, "structure": {"cell": {"a": 5.073, "b": 5.781, "c": 6.3, "alpha": 85.16, "beta": 68.42, "gamma": 70.17}, "sites": [["Fe", "1a", 0, 0, 0], ["Si", "1a", 0.2402, 0.3536, 0.4351], ["Si", "1a", 0.3345, 0.6206, 0.8926], ["Si", "1a", 0.6936, 0.7943, 0.2132], ["Si", "1a", 0.8551, 0.98, 0.7082], ["As", "1a", 0.1617, 0.0223, 0.3142], ["As", "1a", 0.3335, 0.2321, 0.7744], ["As", "1a", 0.6372, 0.4163, 0.1194], ["As", "1a", 0.7621, 0.6573, 0.5694]], "relaxed_in": "r²SCAN", "starting_structure": "a calculated one from the Alexandria database"}, "ground_state": {"method": "r²SCAN", "program": "our DFT code", "energy_above_hull_meV_per_atom": 82, "magnetic_order": "none"}, "notes_on_the_results": {"notes": ["Charges from +2 to −2 were calculated, in a supercell of 54 atoms whose images lie 9.8 Å apart. There, at one mean-value k-point, away from Γ, VASP relaxed 17 defect structures with PBEsol, and then, with r²SCAN, the best at each charge that the defect held. A relaxation stops, often at its first step in the second functional, once it is predicted to gain under 4 meV more in the first or 8 meV in the second, and that gain is counted. One that runs out of steps may have up to 50 meV left. The size correction (after Kumagai and Oba) uses a static permittivity of 18 to 21 by axis. Of three sites it is on the one that is lowest at a charge of 0, by 0.04 and 0.12 eV in PBEsol. Its other charges were started only there, and on another site its levels may differ. Of the four sites that As has, only three were calculated.", "Aligned by the mean electrostatic potential, HSE06's valence-band top lies 0.50 eV below r²SCAN's, and its conduction-band bottom 0.06 eV above r²SCAN's, whose gap is 1.18 eV with the supercell's settings. Unless it is said below, a deep level stays put while those edges move, so its depth changes by that edge's shift.", "The defect is neutral at every Fermi level, with no level in the gap.", "At a charge of 0, it has 4 Si at 2.29 to 2.35 Å, where As had 4 Si at 2.35 to 2.43 Å.", "These energies put the crystal 82 meV per atom above its competing phases of other formulas, so it is taken as level with them, which narrows the chemical potentials' range or fixes them.", "No growth is in equilibrium with so unstable a crystal. Its own atoms' chemical potentials are on average 0.08 eV higher than those that are used, and one element's may be many times that, which would shift the formation energies, but not the levels."], "on_the_method": {"known_error": "This sort of defect wasn't checked systematically, but donors' levels deeper than 0.1 eV were 0.4 eV from measured ones on average, and anion vacancies' 0.6 eV; formation energies were 0.5 eV off for Schottky and Frenkel pairs, nearly all in halides, and a like calculation of neutral oxygen vacancies was 0.8 eV off."}}, "run_times": {"this_property": ["Our DFT code, r²SCAN single point (9 atoms, 75 k-points): 14 s on 4 vCPUs (AMD EPYC).", "Our DFT code, HSE06 single point with band energies (9 atoms, 120 k-points, bands at 8 k-points): 4.3 min on 16 vCPUs (AMD EPYC).", "Our DFT code, r²SCAN single point with band energies (9 atoms, 150 k-points, bands at 4 k-points): 14 s on 4 vCPUs (AMD EPYC).", "Our DFT code, r²SCAN DFPT Γ-point phonons, permittivity and Born charges with their ground state (9 atoms, 150 k-points, further k-points of its own for the field's response): 55 s on 16 vCPUs (AMD EPYC).", "pydefect, finite-size charge corrections, 12 runs: 2 s each on 4 vCPUs (AMD EPYC), summing to 24 s.", "Its runs, timed or not, include those on the perfect crystal, and any on an element, but not those behind its hull of competing phases."]}}